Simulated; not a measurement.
{"formula": "C15H14Br2N2O3", "space_group": "P-1", "property": "band gap", "method": {"name": "HSE06, without phonons or spin–orbit coupling, but for the values that name the coupling", "program": "dft", "known_error": ""}, "notes": ["Coordinates of k are in the reciprocal axes of the conventional cell."], "caution": "The crystal's structure or ground state is in some doubt; see the notes after the results.", "structure": {"cell": {"a": 7.132, "b": 8.21, "c": 13.499, "alpha": 96.95, "beta": 102.2, "gamma": 95.25}, "sites": [["C", "2i", 0.0649, 0.27, 0.2124], ["C", "2i", 0.187, 0.2391, 0.9072], ["C", "2i", 0.1845, 0.3329, 0.8283], ["C", "2i", 0.2238, 0.099, 0.5697], ["C", "2i", 0.2409, 0.1851, 0.4896], ["C", "2i", 0.3476, 0.1174, 0.0546], ["C", "2i", 0.3614, 0.2202, 0.9729], ["C", "2i", 0.3604, -0.0126, 0.7256], ["C", "2i", 0.3592, 0.4061, 0.815], ["C", "2i", 0.4165, 0.7597, 0.4423], ["C", "2i", 0.3859, 0.0792, 0.644], ["C", "2i", 0.4286, 0.8475, 0.3609], ["C", "2i", 0.4222, 0.2558, 0.4834], ["C", "2i", 0.4655, 0.6131, 0.1222], ["C", "2i", 0.4648, 0.7054, 0.0425], ["H", "2i", -0.006, 0.6519, 0.7334], ["H", "2i", 0.0401, 0.8755, 0.9173], ["H", "2i", 0.1741, 0.3464, 0.1867], ["H", "2i", 0.0528, 0.1787, 0.9183], ["H", "2i", 0.0494, 0.345, 0.7768], ["H", "2i", 0.0831, 0.0482, 0.5777], ["H", "2i", 0.1355, 0.1743, 0.2507], ["H", "2i", 0.1144, 0.2017, 0.433], ["H", "2i", 0.2147, 0.9351, 0.7271], ["H", "2i", 0.312, 0.9239, 0.2389], ["H", "2i", 0.3308, 0.5577, 0.1352], ["H", "2i", 0.3266, 0.7189, 0.9941], ["H", "2i", 0.3526, 0.8365, 0.8746], ["H", "2i", 0.437, 0.3264, 0.4221], ["O", "2i", 0.0909, 0.8003, 0.8708], ["O", "2i", 0.1936, 0.0392, 0.0582], ["O", "2i", 0.2696, 0.8582, 0.2902], ["N", "2i", 0.4905, 0.0278, 0.2047], ["N", "2i", 0.4889, 0.8869, 0.8724], ["Br", "2i", 0.1715, 0.6542, 0.4473], ["Br", "2i", 0.3551, 0.5308, 0.7053]], "relaxed_in": "r²SCAN+rVV10", "starting_structure": "a measured one from the Crystallography Open Database"}, "values": {"band_gap_eV": 3.29, "gap_type": "indirect", "valence_top_at": "Γ", "conduction_bottom_at": "zone-boundary point k = (0.5, 0, 0)", "least_direct_gap_eV": 3.32, "least_direct_gap_at": "Γ", "band_gap_with_spin_orbit_eV": 3.29}, "ground_state": {"method": "r²SCAN+rVV10", "program": "dft", "energy_above_hull_meV_per_atom": 307, "band_gap_eV": 2.54, "magnetic_order": "none"}, "notes_on_the_results": {"notes": ["Spin–orbit coupling doesn't change the gap in r²SCAN on this structure, and so is taken not to change HSE06's.", "The remaining notes are on the crystal's structure and ground state.", "The crystal's relaxation moved far from the starting structure.", "Its volume ends 6% smaller and its cell's b ends 10% shorter than in the measured structure from which it began. The calculation leaves out thermal and zero-point expansion."]}, "run_times": {"this_property": ["HSE06 single point with band energies (72 atoms, 12 k-points, bands at 6 k-points): 38 s on 32 vCPUs (Intel Xeon).", "r²SCAN single point, 2 runs (72 atoms): 19 s (18 k-points) and 50 s (72 k-points) on 16 vCPUs (Intel Xeon).", "r²SCAN single point with band energies, 2 runs (72 atoms, 18 k-points): 37 s (bands at 29 k-points) and 51 s (bands at 89 k-points) on 16 vCPUs (Intel Xeon).", "r²SCAN+SOC single point with band energies (72 atoms, 18 k-points, with a search for the band edges over many further k-points): 57 s on 16 vCPUs (Intel Xeon).", "Together these used 77 vCPU-minutes.", "Of these, the runs added for a study of the band edges with spin–orbit coupling (methods run: r²SCAN, r²SCAN+SOC) used 57 vCPU-minutes.", "A calculation may also rest on runs that weren't added for it."]}}